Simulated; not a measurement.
{"material": "amorphous SiO₂/largely crystalline HfO₂ with an oxide layer of 75% Sn and 25% Tm", "family": "dipole layers between amorphous silica and largely crystalline hafnia", "design": {"dopant": "Sn", "codopant": "Tm", "share": 25}, "added_cations_1e14_per_cm2": {"Sn": 5.44, "Tm": 1.81}, "method": "Learned potentials made this structure. NEP89 quenched the two films, and PET-MAD relaxed them, and then, with every mass set to 25 u, melted the middle of the stack at 5000 K, held it at 3200 K for 4.5 ps, cooled it to 1400 K in 9 ps and then to 100 K, and relaxed it. r²SCAN in our DFT code at 500 eV (PAW, Γ point, dipole correction) then relaxed it for up to 12 steps, towards 0.12 eV/Å. Atoms tagged 0 stayed where the potentials put them, and those tagged 2 moved as one body. The undoped stacks' and crystalline oxides' values were calculated beforehand in our DFT code, with the same PAW files. A threshold shift is the vacuum step of a blank, which is the same stack with a layer of HfO₂, less this stack's. The learned potential is poor for open 4f shells, so it melted Lu in place of Tm, and only the DFT relaxation tells the two apart. There Tm is trivalent, with its 4f electrons held in the core, so their levels are left out of the gap.", "check_against_measurements": "This method missed its check: for six elements, differences between mean shifts were 0.32 V off, where 0.25 was allowed and predicting no change gives 0.44. That supports a large change's direction, and not its size. The other quantities are unchecked. No measured shift was compared for Sn. No measured shift was compared for Tm.", "limits": "There is no silicon channel, gate metal or fixed charge, and the layer was put at the interface by hand. The potentials have no explicit long-range electrostatics. PET-MAD's energies favour large dipoles more than r²SCAN's do, so it probably exaggerates differences between layers. The slab's free faces can set its gap. The melt's height is fixed by an assumed volume for each oxide, which the added thickness mostly repeats.", "note": "This is one small glass. Its step scatters from glass to glass by 0.6 to 1.2 V, depending on the layer, so only the mean of many is a prediction. A state's shares are as our DFT code divides it among the atoms, and another division would give other shares.", "caution": "Some of these results are doubtful; see the notes after them.", "zero_of_the_shifts": "The blank only adds HfO₂ to HfO₂, which should shift nothing, yet its vacuum step lies 0.26 ± 0.05 V from that of the stack with no layer, for an unknown cause. So the zero of these shifts is unsure by about that much, and those from the blank were mostly more negative than the measured ones. This layer's mean shift is negative from the blank and positive from the stack with no layer, so the calculation doesn't show which way it moves a threshold.", "threshold_shift_of_all_cells_V": {"mean": -0.07, "standard_error": 0.075, "cells": 117, "mean_from_the_stack_with_no_layer": 0.19}, "r2SCAN": {"vacuum_step_hafnia_less_silica_eV": 0.214, "slab_gap_eV": 2.338, "highest_filled_state_shares": {"O": 0.95, "Si": 0.0, "Hf": 0.05, "Tm": 0.0, "Sn": 0.0}, "lowest_empty_state_shares": {"O": 0.59, "Si": 0.03, "Hf": 0.04, "Tm": 0.01, "Sn": 0.33}, "threshold_shift_V": -1.773, "largest_force_left_eV_per_angstrom": 0.088, "dopants": {"Sn": {"effective_coordination_number": 4.69, "oxygen_bond_angstrom": 2.001, "share_of_its_oxygens_on_Si": 0.3, "share_of_its_oxygens_on_Hf": 0.57}, "Tm": {"effective_coordination_number": 4.84, "oxygen_bond_angstrom": 2.219, "share_of_its_oxygens_on_Si": 0.25, "share_of_its_oxygens_on_Hf": 0.75}}, "Si_O_Si_bridges": 42, "oxygens_on_one_Si": 12, "O_O_bonds": 0}, "structure_from_the_learned_potentials": {"cell_angstrom": [10.5, 10.5, 29.0], "elements": "O O Si O O O O Si Si O O Si O O O Si O O Si Si Si O O Si O O O Si O O Si Si O O O O O Si Si O O O Si Si O O Si O O Si O O O O O O O O O Si O Si Si O O O O Si Si O O Si O Hf O Hf O Hf Hf O O Hf Hf O O O O Hf O O O O O O O Hf O Hf O Hf O Hf O O Hf O O Hf O O O Hf O Hf O O O O O Hf O O O Hf O O O O Hf Hf O Hf Hf Hf O O O Hf O O O O O Hf O O Tm O Sn O O O O O Sn Tm O O O Sn O Sn O O O Sn Sn", "tags": "01110100010100111001001000001100110001001010111011101010000110101111011111221112112122221122211211111212211122222222111112111212122112122221122211111111111111111111111", "positions_angstrom": [[2.293, 9.936, 7.054], [7.8, 10.437, 9.824], [5.464, 7.702, 11.712], [2.602, 5.979, 10.418], [10.026, 10.475, 7.259], [9.392, 8.742, 11.103], [7.614, 9.796, 5.95], [3.198, 8.731, 6.46], [0.568, 2.601, 8.527], [6.662, 2.815, 11.704], [9.346, 1.275, 5.162], [5.628, 1.57, 12.038], [1.461, 1.271, 8.535], [9.196, 4.045, 5.294], [4.57, 4.757, 12.768], [6.88, 6.232, 9.539], [6.636, 8.813, 11.463], [6.15, 9.936, 8.106], [1.002, 10.329, 7.954], [7.727, 4.077, 11.557], [3.392, 6.002, 7.336], [3.493, 7.612, 7.612], [0.294, 9.792, 14.568], [0.441, 7.893, 5.659], [5.853, 1.203, 6.144], [0.282, 7.858, 7.301], [1.754, 5.787, 7.402], [6.083, 5.442, 6.601], [7.805, 7.597, 9.489], [5.449, 0.701, 10.657], [0.398, 6.431, 8.111], [9.341, 2.633, 6.083], [7.583, 4.859, 10.094], [3.49, 3.554, 10.659], [2.081, 8.043, 5.387], [0.166, 2.857, 6.985], [4.703, 9.292, 5.978], [2.827, 4.547, 9.606], [6.062, 10.117, 6.489], [10.09, 9.16, 5.078], [4.204, 2.142, 12.588], [6.029, 2.026, 8.605], [2.639, 7.112, 11.607], [9.2, 10.286, 5.854], [0.817, 9.444, 9.341], [1.409, 3.88, 9.134], [1.157, 0.632, 14.083], [9.614, 5.577, 7.516], [0.992, 1.005, 12.482], [3.592, 3.598, 12.278], [9.905, 2.201, 9.618], [6.267, 6.156, 8.044], [5.622, 7.316, 13.25], [4.55, 5.86, 6.135], [8.358, 8.221, 17.355], [10.116, 6.56, 5.147], [7.469, 5.895, 5.828], [5.995, 3.833, 6.605], [8.076, 2.392, 7.063], [6.339, 0.562, 9.306], [6.0, 0.608, 13.295], [9.087, 5.544, 5.939], [1.895, 5.267, 13.916], [3.85, 4.76, 8.305], [0.654, 1.902, 14.979], [2.541, 6.53, 13.104], [5.697, 6.532, 10.606], [0.282, 8.319, 10.341], [6.465, 2.39, 7.087], [0.392, 5.737, 14.276], [0.188, 6.845, 9.638], [7.884, 8.922, 10.44], [7.716, 2.575, 17.432], [8.179, 5.394, 19.819], [4.637, 0.495, 21.912], [8.129, 1.757, 23.491], [2.697, 5.057, 15.33], [0.773, 7.52, 19.844], [1.307, 4.044, 19.349], [6.375, 2.908, 23.92], [2.623, 9.594, 20.147], [4.202, 10.451, 15.634], [9.875, 4.343, 22.389], [8.548, 5.406, 17.836], [4.636, 5.745, 21.907], [9.882, 0.466, 23.866], [1.126, 0.5, 21.908], [4.631, 7.004, 23.489], [2.696, 0.222, 14.418], [4.028, 7.373, 19.23], [9.885, 8.158, 23.918], [8.132, 8.473, 22.105], [4.634, 8.472, 22.1], [6.289, 9.444, 20.315], [6.439, 4.421, 20.252], [4.63, 1.757, 23.491], [6.088, 9.15, 17.878], [4.548, 9.246, 19.279], [6.299, 0.349, 15.843], [4.855, 5.619, 19.666], [1.934, 1.921, 19.515], [1.127, 1.758, 23.49], [1.082, 5.987, 18.627], [1.126, 3.224, 22.099], [1.128, 7.008, 23.485], [8.847, 0.587, 15.859], [2.993, 3.655, 17.955], [7.307, 4.4, 16.649], [6.386, 0.467, 23.863], [4.629, 3.219, 22.097], [2.878, 5.715, 23.851], [9.882, 9.595, 22.392], [8.125, 5.75, 21.908], [2.878, 4.338, 22.386], [8.126, 3.223, 22.101], [1.12, 5.748, 21.905], [6.907, 6.267, 15.577], [5.294, 1.171, 18.958], [6.75, 6.863, 19.515], [9.906, 2.286, 16.457], [5.807, 3.992, 15.186], [2.879, 8.155, 23.917], [8.429, 10.439, 18.528], [4.077, 4.049, 16.33], [9.942, 4.308, 20.235], [6.38, 5.715, 23.864], [9.369, 7.125, 19.892], [6.379, 8.157, 23.922], [9.927, 9.453, 16.777], [6.385, 9.59, 22.394], [8.137, 0.5, 21.91], [0.947, 0.107, 19.522], [7.899, 8.623, 19.405], [6.378, 4.342, 22.391], [8.694, 0.618, 12.589], [9.877, 2.909, 23.918], [2.879, 0.466, 23.859], [8.131, 7.005, 23.492], [2.878, 2.907, 23.916], [8.085, 8.754, 14.603], [9.987, 9.493, 20.332], [1.131, 8.475, 22.094], [9.876, 5.716, 23.861], [2.882, 9.591, 22.392], [7.552, 5.2, 12.707], [1.261, 8.039, 11.612], [10.164, 7.857, 13.953], [9.038, 4.003, 15.676], [7.697, 0.211, 14.228], [5.368, 4.873, 17.703], [3.479, 10.281, 17.588], [0.746, 8.806, 18.321], [3.05, 4.659, 20.26], [0.403, 3.626, 17.573], [9.918, 1.753, 11.559], [10.406, 5.571, 16.614], [2.14, 3.927, 12.985], [0.314, 0.716, 17.635], [4.13, 2.024, 16.314], [6.865, 0.793, 17.747], [4.866, 8.617, 15.498], [6.707, 8.192, 16.11], [10.453, 7.654, 15.966], [3.902, 8.11, 11.449], [9.212, 3.534, 11.855], [6.026, 5.514, 13.853], [3.519, 1.742, 18.274]]}, "structure_after_r2SCAN": {"cell_angstrom": [10.5, 10.5, 29.0], "elements": "O O Si O O O O Si Si O O Si O O O Si O O Si Si Si O O Si O O O Si O O Si Si O O O O O Si Si O O O Si Si O O Si O O Si O O O O O O O O O Si O Si Si O O O O Si Si O O Si O Hf O Hf O Hf Hf O O Hf Hf O O O O Hf O O O O O O O Hf O Hf O Hf O Hf O O Hf O O Hf O O O Hf O Hf O O O O O Hf O O O Hf O O O O Hf Hf O Hf Hf Hf O O O Hf O O O O O Hf O O Tm O Sn O O O O O Sn Tm O O O Sn O Sn O O O Sn Sn", "tags": "01110100010100111001001000001100110001001010111011101010000110101111011111221112112122221122211211111212211122222222111112111212122112122221122211111111111111111111111", "positions_angstrom": [[2.293, 9.936, 7.054], [7.873, 10.445, 9.74], [5.515, 7.739, 11.614], [2.637, 5.969, 10.381], [10.026, 10.475, 7.259], [9.433, 8.736, 11.076], [7.614, 9.796, 5.95], [3.198, 8.731, 6.46], [0.568, 2.601, 8.527], [6.818, 2.833, 11.644], [9.346, 1.275, 5.162], [5.772, 1.606, 12.007], [1.461, 1.271, 8.535], [9.196, 4.045, 5.294], [4.7, 4.805, 12.586], [6.964, 6.242, 9.496], [6.681, 8.848, 11.36], [6.15, 9.936, 8.106], [1.002, 10.329, 7.954], [7.867, 4.111, 11.469], [3.392, 6.002, 7.336], [3.493, 7.612, 7.612], [0.477, 9.79, 14.337], [0.441, 7.893, 5.659], [5.853, 1.203, 6.144], [0.282, 7.858, 7.301], [1.754, 5.787, 7.402], [6.083, 5.442, 6.601], [7.885, 7.609, 9.414], [5.54, 0.712, 10.656], [0.398, 6.431, 8.111], [9.341, 2.633, 6.083], [7.688, 4.864, 9.994], [3.541, 3.504, 10.585], [2.081, 8.043, 5.387], [0.166, 2.857, 6.985], [4.703, 9.292, 5.978], [2.838, 4.526, 9.594], [6.062, 10.117, 6.489], [10.09, 9.16, 5.078], [4.362, 2.194, 12.559], [6.029, 2.026, 8.605], [2.725, 7.129, 11.535], [9.2, 10.286, 5.854], [0.848, 9.427, 9.32], [1.41, 3.875, 9.134], [1.353, 0.622, 13.892], [9.614, 5.577, 7.516], [1.15, 1.006, 12.287], [3.721, 3.617, 12.191], [9.887, 2.2, 9.574], [6.267, 6.156, 8.044], [5.664, 7.348, 13.144], [4.55, 5.86, 6.135], [8.606, 8.213, 17.162], [10.116, 6.56, 5.147], [7.469, 5.895, 5.828], [5.995, 3.833, 6.605], [8.076, 2.392, 7.063], [6.389, 0.566, 9.29], [6.126, 0.623, 13.249], [9.087, 5.544, 5.939], [2.025, 5.291, 13.802], [3.85, 4.76, 8.305], [0.84, 1.9, 14.761], [2.7, 6.566, 13.031], [5.788, 6.543, 10.556], [0.319, 8.311, 10.322], [6.465, 2.39, 7.087], [0.506, 5.727, 14.075], [0.204, 6.832, 9.637], [7.946, 8.936, 10.367], [7.942, 2.567, 17.26], [8.392, 5.376, 19.576], [4.848, 0.465, 21.654], [8.34, 1.726, 23.233], [2.795, 5.098, 15.225], [1.0, 7.513, 19.623], [1.511, 4.037, 19.137], [6.586, 2.878, 23.662], [2.835, 9.552, 19.91], [4.448, 10.502, 15.386], [10.086, 4.312, 22.131], [8.726, 5.405, 17.579], [4.847, 5.714, 21.649], [10.093, 0.436, 23.607], [1.336, 0.47, 21.65], [4.842, 6.974, 23.23], [2.889, 0.221, 14.204], [4.269, 7.366, 18.965], [10.095, 8.127, 23.66], [8.343, 8.442, 21.847], [4.845, 8.441, 21.842], [6.51, 9.441, 20.077], [6.656, 4.398, 19.994], [4.841, 1.727, 23.233], [6.342, 9.13, 17.695], [4.765, 9.234, 19.062], [6.524, 0.426, 15.726], [5.076, 5.606, 19.434], [2.18, 1.899, 19.308], [1.337, 1.727, 23.232], [1.298, 5.972, 18.403], [1.337, 3.194, 21.841], [1.339, 6.978, 23.227], [9.078, 0.562, 15.684], [3.166, 3.627, 17.712], [7.515, 4.354, 16.421], [6.596, 0.436, 23.605], [4.84, 3.188, 21.838], [3.089, 5.685, 23.592], [10.093, 9.564, 22.134], [8.336, 5.72, 21.65], [3.088, 4.308, 22.128], [8.337, 3.193, 21.843], [1.331, 5.718, 21.647], [7.07, 6.269, 15.399], [5.496, 1.195, 18.767], [6.976, 6.854, 19.294], [10.115, 2.272, 16.268], [5.984, 3.982, 14.963], [3.09, 8.124, 23.658], [8.667, 10.439, 18.345], [4.247, 4.064, 16.125], [10.137, 4.272, 19.983], [6.59, 5.685, 23.606], [9.608, 7.09, 19.657], [6.59, 8.126, 23.664], [10.174, 9.439, 16.59], [6.596, 9.56, 22.136], [8.348, 0.469, 21.652], [1.175, 0.099, 19.306], [8.14, 8.611, 19.216], [6.588, 4.311, 22.133], [8.768, 0.689, 12.464], [10.088, 2.878, 23.66], [3.09, 0.435, 23.601], [8.342, 6.974, 23.234], [3.089, 2.876, 23.658], [8.234, 8.75, 14.406], [10.21, 9.456, 20.08], [1.342, 8.444, 21.836], [10.086, 5.686, 23.602], [3.093, 9.56, 22.133], [7.676, 5.278, 12.565], [1.322, 8.028, 11.57], [10.301, 7.855, 13.748], [9.226, 3.966, 15.45], [7.861, 0.217, 14.131], [5.549, 4.85, 17.471], [3.741, 10.285, 17.35], [0.989, 8.802, 18.089], [3.274, 4.64, 20.001], [0.599, 3.615, 17.366], [10.04, 1.817, 11.52], [10.608, 5.568, 16.42], [2.276, 3.95, 12.886], [0.553, 0.723, 17.424], [4.335, 2.046, 16.079], [7.088, 0.802, 17.628], [5.12, 8.678, 15.313], [6.926, 8.179, 15.964], [10.657, 7.656, 15.743], [3.96, 8.145, 11.304], [9.37, 3.616, 11.783], [6.141, 5.555, 13.704], [3.731, 1.732, 18.041]]}, "notes_on_the_results": {"known_limit": "Where our DFT code holds a lanthanide's 4f shell in the core, it uses pslibrary's PAW files with an added f projector. That projector was set by agreement with VASP, so a repeat in VASP isn't wholly independent. "}, "run_times": ["melt and quench of 2 cells with the learned potential PET-MAD, 64 runs (167 atoms): 2,134 to 5,450 s each on 4 vCPUs (AMD EPYC, Intel Xeon).", "r²SCAN relaxation in our DFT code, 127 runs (167 atoms): 148 to 1,973 s each on 16 vCPUs (AMD EPYC, Intel Xeon).", "HSE06 single point in our DFT code, 4 runs (167 atoms): 492 to 807 s each on 16 vCPUs (AMD EPYC)."]}